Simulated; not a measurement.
{"formula": "Tl3ZrF7", "space_group": "R3m", "property": "relaxed structure and formation energy", "method": {"name": "r²SCAN", "program": "our DFT code", "known_error": "On oxides and halides in our tests, it missed measured formation enthalpies by 0.07 eV per atom and volumes by 1% on average. Its competing phases and elements may have used any of our builds. Put on one zero, their energies agreed within 0.13 meV per atom in nine of ten, but about one magnetic run in fifty ended in another state."}, "notes": ["A learned potential took the relaxation's first steps, and DFT finished it. No distortion of lower symmetry was looked for, except any that an order of spins or orbitals brings, so the crystal may be unstable against one.", "The values with spin–orbit coupling rest on a further run, with no atom moved. All the others leave it out. In our tests on six compounds, our DFT code and VASP differed by 0.01 eV per atom on average in the coupling's effect on the formation energy.", "The hull is built from a list of measured and predicted phases of these elements, in the same method. Most of those were relaxed by a learned potential and then loosely by DFT, which in a few left the potential's cell as it was.", "In our tests the cohesive energies of 22 transition metals missed by 0.4 eV per atom on average, and a compound carries its elements' errors in proportion.", "Without spin–orbit coupling, which lowers free atoms of Tl, Pb, Bi and Po, the cohesive energy is too high.", "A label such as F1 counts that element's sites, in the structure's order.", "The formation energy is relative to hcp Tl, ω-Zr (lower in r²SCAN than its usual form) and F₂ molecules.", "Our list of phases has no other structure of this formula, so none was compared.", "The gap of a halide in r²SCAN is typically 25 to 35% too narrow, by our tests.", "With spin–orbit coupling a gap in r²SCAN is usually too narrow, so it needn't be nearer the real one than the gap without."], "structure": {"cell": {"a": 8.098, "c": 10.98}, "sites": [["Tl", "9b", 0.1566, 0.8434, 0], ["Zr", "3a", 0, 0, 0.6276], ["F", "3a", 0, 0, 0.4326], ["F", "9b", 0.1135, 0.8865, 0.7455], ["F", "9b", 0.1901, 0.8099, 0.2421]], "relaxed_in": "r²SCAN", "before_relaxation": {"source": "a calculated one from the Alexandria database", "space_group": "R3m", "cell": {"a": 8.262, "c": 11.183}, "sites": [["Tl", "9b", 0.1587, 0.8413, 0], ["Zr", "3a", 0, 0, 0.6274], ["F", "3a", 0, 0, 0.4331], ["F", "9b", 0.1133, 0.8867, 0.7441], ["F", "9b", 0.1908, 0.8092, 0.2413]]}}, "values": {"formation_energy_eV_per_atom": -2.923, "energy_above_hull_meV_per_atom": 5, "cohesive_energy_eV_per_atom": 4.57, "band_gap_eV": 3.69, "gap_is_direct": false, "least_direct_gap_eV": 3.88, "density_g_per_cm3": 6.69, "volume_Å3_per_atom": 18.9, "magnetic_order": "none", "formation_energy_with_spin_orbit_eV_per_atom": -2.87, "band_gap_with_spin_orbit_eV": 3.56, "least_direct_gap_with_spin_orbit_eV": 3.75, "dimensions_of_bonding": 3, "is_polar": true, "nearest_neighbours_Å": {"Zr–F": 2.05, "Tl–F": 2.7}, "neighbours": {"Tl": "7 F at 2.70 to 2.88 Å", "Zr": "7 F (3 at 2.05, 3 at 2.09 and 1 at 2.14 Å)", "F1": "1 Zr at 2.14 Å and 3 Tl at 2.71 Å", "F2": "1 Zr at 2.05 Å and 3 Tl (1 at 2.86 and 2 at 2.88 Å)", "F3": "1 Zr at 2.09 Å and 3 Tl (1 at 2.70 and 2 at 2.77 Å)"}, "shortest_distances_of_other_pairs_Å": {"Tl–Tl": 3.8}, "lowest_mixture_of_other_formulas": [{"formula": "Tl2ZrF6", "space_group": "C2/c", "share_of_atoms": 0.818, "formation_energy_eV_per_atom": -3.16, "structure_is_by_analogy": true}, {"formula": "TlF", "space_group": "Pbcm", "share_of_atoms": 0.182, "formation_energy_eV_per_atom": -1.882, "structure_is_from": "the Materials Project"}], "energy_above_that_mixture_meV_per_atom": 5}, "notes_on_the_results": {"notes": ["Through its 7 F, Tl shares edges with 6 Tl and 3 Zr, and corners with 2 Tl and 1 Zr. Through its 7 F, Zr shares edges with 9 Tl, and corners with 3 Tl.", "The relaxed crystal is itself among the listed phases, one from Alexandria.", "No moments survive from a start with parallel spins.", "The band gap is indirect, from the zone-boundary point k = (0.5, 0, 0.5) to the zone-boundary point k = (0, 0, 1.5). The least direct gap lies at the zone-boundary point k = (0, 0, 1.5). Here k is in the reciprocal axes of the conventional cell."]}, "run_times": {"relaxation_and_ground_state": ["The learned potential PET-MAD, first guess at the structure, which DFT may not use (11 atoms): 10 s on 4 vCPUs (AMD EPYC).", "Our DFT code, r²SCAN single point, 2 runs (11 atoms): 9 s (32 k-points) and 19 s (54 k-points, spin-polarised) on 4 vCPUs (Intel Xeon).", "Our DFT code, r²SCAN relaxation (11 atoms, 54 k-points, 7 steps): 25 s on 4 vCPUs (Intel Xeon).", "Our DFT code, r²SCAN relaxation (11 atoms, 200 k-points, 2 steps): 8 s on 16 vCPUs (Intel Xeon).", "Our DFT code, r²SCAN single point with band energies, 2 runs (11 atoms, 54 k-points): 12 s (bands at 9 k-points) and 36 s (bands at 36 k-points) on 4 vCPUs (Intel Xeon).", "Our DFT code, r²SCAN+SOC single point with band energies (11 atoms, 32 k-points, bands at 10 k-points): 31 s on 4 vCPUs (Intel Xeon).", "Our DFT code, r²SCAN+SOC single point with band energies (11 atoms, 32 k-points, with a search for the band edges over many further k-points): 6 s on 16 vCPUs (Intel Xeon).", "Together these used 13 vCPU-minutes."]}}